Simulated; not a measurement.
{"formula": "CsGaHP3O10", "space_group": "C2", "property": "Seebeck coefficient against doping and temperature", "of": {"carriers": "holes"}, "method": {"name": "Boltzmann equation at a constant relaxation time, on HSE06's bands with spin–orbit coupling, as our own script fitted them to its levels and r²SCAN's", "program": "The DFT code and BoltzTraP2 26.3.1", "known_error": "In our only tests with gaps over 1 eV in r²SCAN, on three oxides and TiCoSb, whose gaps reach 2.2 eV, it fell short of all 14 measured coefficients, typically by a third."}, "notes": ["BoltzTraP2 interpolated the bands from 227 k-points that symmetry leaves distinct, and misses further points near the edges by about 1 meV.", "Each mass is that of one parabolic band with as many holes and the same conductivity or Seebeck coefficient.", "While one sign of carrier conducts, the coefficient depends on how the relaxation time changes with energy, and not on its length. The second set of values has scattering in proportion to the density of states, which in doped crystals missed measurements by more, nearly always falling short, and sometimes had the wrong sign.", "Doping only moves the Fermi level in the static crystal's bands, which is crude at 10²¹ per cm³. Phonon drag and polarons are left out, and whether the crystal can be so doped or so heated isn't calculated.", "The remaining notes are on the crystal's structure and ground state.", "The gap in r²SCAN is typically 20 to 30% too narrow, by our tests."], "caution": "Some of these results are doubtful; see the notes after them.", "values": {"net_doping_per_cm3": [1e+18, 1e+19, 1e+20, 1e+21], "seebeck_coefficient_microvolt_per_K": {"300 K": [770, 571, 373, 175], "600 K": [804, 606, 407, 205], "900 K": [833, 634, 436, 237]}, "seebeck_coefficient_with_scattering_by_density_of_states_microvolt_per_K": {"300 K": [740, 542, 345, 158], "600 K": [812, 613, 415, 220], "900 K": [862, 664, 466, 270]}, "seebeck_coefficient_by_axis_microvolt_per_K": {"best conducting": {"300 K": [776, 577, 379, 180], "600 K": [807, 609, 410, 208], "900 K": [835, 637, 438, 239]}, "second": {"300 K": [727, 528, 329, 123], "600 K": [756, 558, 359, 153], "900 K": [777, 579, 380, 176]}, "third": {"300 K": [735, 537, 340, 158], "600 K": [820, 622, 424, 231], "900 K": [873, 676, 478, 283]}}, "conductivity_over_relaxation_time_1e18_per_ohm_m_s": {"300 K": [0.0033, 0.033, 0.33, 3.1], "600 K": [0.0024, 0.024, 0.23, 2.2], "900 K": [0.0019, 0.019, 0.19, 1.8]}, "conductivity_over_relaxation_time_by_axis_1e18_per_ohm_m_s": {"best conducting": {"300 K": [0.0088, 0.088, 0.87, 8.3], "600 K": [0.0064, 0.064, 0.64, 6.0], "900 K": [0.0053, 0.053, 0.53, 5.0]}, "second": {"300 K": [0.001, 0.01, 0.098, 0.8], "600 K": [0.00049, 0.0049, 0.048, 0.41], "900 K": [0.00031, 0.0031, 0.031, 0.27]}, "third": {"300 K": [0.00021, 0.0021, 0.02, 0.16], "600 K": [0.00014, 0.0014, 0.014, 0.13], "900 K": [0.00013, 0.0013, 0.013, 0.13]}}, "fermi_level_below_the_valence_band_top_eV": {"300 K": [-0.18, -0.12, -0.06, 0.01], "600 K": [-0.4, -0.28, -0.16, -0.04], "900 K": [-0.63, -0.46, -0.28, -0.09]}, "conductivity_mass_in_electron_masses": {"300 K": [8.5, 8.5, 8.5, 9.2], "600 K": [12, 12, 12, 13], "900 K": [15, 15, 15, 16]}, "seebeck_mass_in_electron_masses": {"300 K": [8.5, 8.5, 8.4, 7.7], "600 K": [5.5, 5.5, 5.5, 5.0], "900 K": [4.6, 4.6, 4.6, 4.4]}, "highest_power_factor_over_relaxation_time_1e10_W_per_m_K2_s": {"300 K": 9.5, "600 K": 9.2, "900 K": 10}, "doping_at_that_power_factor_per_cm3": {"300 K": 9e+20, "600 K": 1e+21, "900 K": 1e+21}, "seebeck_coefficient_at_that_power_factor_microvolt_per_K": {"300 K": 185, "600 K": 205, "900 K": 237}, "gap_of_these_bands_eV": 6.87}, "structure": {"cell": {"a": 9.066, "b": 8.756, "c": 6.23, "beta": 111.88}, "sites": [["Cs", "2a", 0, 0, 0], ["Ga", "2b", 0, 0.6645, 0.5], ["H", "2b", 0, 0.2541, 0.5], ["P", "2a", 0, 0.5678, 0], ["P", "4c", 0.1819, 0.3831, 0.3946], ["O", "4c", 0.0517, 0.6603, 0.8383], ["O", "4c", 0.0596, 0.2568, 0.3579], ["O", "4c", 0.1431, 0.4581, 0.1384], ["O", "4c", 0.1494, 0.8297, 0.534], ["O", "4c", 0.1658, 0.5103, 0.5495]], "relaxed_in": "r²SCAN", "starting_structure": "a measured one from the Crystallography Open Database"}, "ground_state": {"method": "r²SCAN", "program": "dft", "energy_above_hull_meV_per_atom": 0, "magnetic_order": "none"}, "notes_on_the_results": {"notes": ["The holes are so heavy that they may hop rather than move in bands, which the calculation assumes.", "The bands are r²SCAN's, corrected by a fit to HSE06's own levels at 44 k-points. Near the edges the fit misses a point that is left out of it by about 1 meV, on average.", "The bands have a gap of 6.87 eV, against a gap of 5.70 eV in r²SCAN with spin–orbit coupling.", "Within 0.3 eV of their top, the valence bands have maxima at the zone-boundary point k = (0, 1, 0) (one valley) and at the zone-boundary point k = (0.5, 0.5, −0.5) (one valley, 0.21 eV lower). Here k is in the reciprocal axes of the conventional cell. Valleys with a barrier of under 15 meV between them count as one.", "The values without an axis are for grains of all orientations side by side. In so low a symmetry the axes are the conductivity's principal ones, which are found anew at each doping and temperature. It can conduct under 5% as well along the third as it does at best, so the coefficient there is of little use.", "The highest power factor is sought among the dopings of 10¹⁷ to 10²¹ per cm³ that give the coefficient the carriers' own sign, and leave the Fermi level within 0.5 eV of the gap. At 600 and 900 K it is still rising at one of those limits."]}, "run_times": {"this_property": ["r²SCAN+SOC single point with band energies, 6 runs (16 atoms, 45 k-points): from 13 s (bands at 8 k-points) to 41 s (bands at 81 k-points) on 16 vCPUs (AMD EPYC), summing to 2.8 min.", "Gaussian-process model of a hybrid's correction to the bands, 3 runs: 2 s each on 4 vCPUs (AMD EPYC), summing to 6 s.", "HSE06+SOC single point with band energies, 2 runs (16 atoms, 18 k-points, light settings): 93 s (bands at 16 k-points) and 2.1 min (bands at 20 k-points) on 16 vCPUs (AMD EPYC).", "BoltzTraP2, band interpolation and Boltzmann transport (16 atoms, 16 bands, 227 irreducible k-points): 6 s on 4 vCPUs (AMD EPYC).", "BoltzTraP2, band interpolation and search for valleys (16 atoms, 16 bands, 227 irreducible k-points): 3 s on 4 vCPUs (AMD EPYC).", "Together these used 1.8 vCPU-hours."]}}